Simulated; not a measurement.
{"formula": "Ba2Ca3Au2", "space_group": "C2/m", "property": "Bader charges", "method": {"name": "r²SCAN, with Bader's analysis of the density", "program": "our DFT code", "known_error": "In our tests on over 100 crystals, our DFT code's and VASP's mean charges of an element differed by 0.01 e in the median, and by about 0.3 e at most, in perchlorates, where our DFT code's match a calculation with all the electrons."}, "notes": ["Sites are numbered by element in the order of the structure's list, and are given only where an element's atoms differ by 0.05 e or more.", "A Bader charge is not an oxidation state: in a salt it's usually smaller, and in an alloy it also counts how the atoms share the space.", "Our own script averages the atoms' charges, and gives any maximum of the density on a bond between two like atoms of a non-metal or metalloid to those atoms.", "The values leave out spin–orbit coupling."], "caution": "Some of these results are doubtful; see the notes after them.", "values": {"mean_charges_e": null}, "structure": {"cell": {"a": 13.487, "b": 4.311, "c": 10.146, "beta": 118.63}, "sites": [["Ba", "4i", 0.3376, 0, 0.2105], ["Ca", "2a", 0, 0, 0], ["Ca", "4i", 0.1276, 0, 0.4291], ["Au", "4i", 0.3431, 0, 0.7581]], "relaxed_in": "r²SCAN", "starting_structure": "a calculated one from the Alexandria database"}, "ground_state": {"method": "r²SCAN", "program": "our DFT code", "energy_above_hull_meV_per_atom": 36, "magnetic_order": "none"}, "notes_on_the_results": {"notes": ["A run for this analysis departs from the ground state's: a moment differs by 0.20 μB. So one of the two isn't converged, or they are in different states. For that reason its figures, which follow, don't count as the crystal's values.", "Bader charges, in e, as each element's mean: Ba +0.86, Ca +0.92 and Au −2.24.", "Where an element's atoms differ, their charges by site are: Ca1 +0.98 and Ca2 +0.89.", "The atoms' regions have mean volumes, in Å³, of: Ba 38.5, Ca 25.8 and Au 52.2.", "The remaining notes are on the crystal's structure and ground state.", "No moments are counted, by the atomic spheres and the net moment, but the run that gives the ground state's energy is spin-polarised, which the real crystal may not be. Its spin density's absolute value adds up to 0.22 μB per atom. Other results here may be for a state without spin."]}, "run_times": {"this_property": ["Our DFT code, r²SCAN single point with Bader charges, 2 runs (7 atoms, 400 k-points, spin-polarised): 1.7 to 3.5 min each on 16 vCPUs (AMD EPYC)."]}}